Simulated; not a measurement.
{"formula": "C15H16N2O4S", "space_group": "P-1", "property": "effective masses", "method": {"name": "r²SCAN+rVV10 without spin–orbit coupling or phonons, as the bare bands' conductivity masses, averaged over each edge's carriers at 300 K", "program": "The DFT code and BoltzTraP2 26.3.1"}, "notes": ["A carrier's mass is the harmonic mean over directions.", "The distance to the next band is the least at one k-point, among the states within 0.1 eV of the edge.", "A density-of-states mass gives the effective density of states at 300 K, and can lie under the conductivity mass where a band isn't parabolic.", "Values are capped at 50 mₑ. A heavier mass is only rough, and the interpolation's noise can make it far too light.", "Coordinates of k are in the reciprocal axes of the conventional cell.", "The remaining notes are on the crystal's structure and ground state.", "In a crystal of molecules, the gap in r²SCAN+rVV10 was typically 35 to 45% narrower than by G₀W₀ in our tests."], "structure": {"cell": {"a": 8.862, "b": 9.368, "c": 9.834, "alpha": 69.36, "beta": 72.02, "gamma": 81.61}, "sites": [["C", "2i", 0.032, 0.3427, 0.3518], ["C", "2i", 0.0659, 0.6601, 0.7483], ["C", "2i", 0.0865, 0.6264, 0.2059], ["C", "2i", 0.1341, 0.1949, 0.3891], ["C", "2i", 0.1514, 0.4692, 0.2787], ["C", "2i", 0.1963, 0.0465, 0.2142], ["C", "2i", 0.2361, 0.2059, 0.4817], ["C", "2i", 0.2221, 0.0534, 0.0542], ["C", "2i", 0.2652, 0.348, 0.4826], ["C", "2i", 0.3008, 0.0748, 0.5703], ["C", "2i", 0.3214, 0.6813, 0.7602], ["C", "2i", 0.3226, 0.293, 0.1436], ["C", "2i", 0.3538, 0.3591, 0.5731], ["C", "2i", 0.3924, 0.0846, 0.6581], ["C", "2i", 0.4181, 0.2274, 0.6594], ["H", "2i", -0.0142, 0.6587, 0.288], ["H", "2i", 0.0462, 0.6431, 0.5434], ["H", "2i", 0.0503, 0.6286, 0.1088], ["H", "2i", 0.0606, 0.0968, 0.4507], ["H", "2i", 0.1293, 0.9871, 0.0567], ["H", "2i", 0.1781, 0.7087, 0.1689], ["H", "2i", 0.2177, 0.1693, -0.0229], ["H", "2i", 0.279, 0.9651, 0.5672], ["H", "2i", 0.2707, 0.7602, 0.8232], ["H", "2i", 0.3356, 0.5672, 0.8386], ["H", "2i", 0.3367, -0.0009, 0.0136], ["H", "2i", 0.367, 0.5105, 0.1048], ["H", "2i", 0.3714, 0.4711, 0.5729], ["H", "2i", 0.4343, 0.7195, 0.6784], ["H", "2i", 0.4433, 0.9822, 0.7258], ["H", "2i", 0.4887, 0.2364, 0.7283], ["O", "2i", 0.0124, 0.653, 0.8794], ["O", "2i", 0.1364, 0.9377, 0.3208], ["O", "2i", 0.2195, 0.6764, 0.6724], ["O", "2i", 0.2078, 0.4817, 0.3967], ["N", "2i", 0.2297, 0.1735, 0.2445], ["N", "2i", 0.2872, 0.4268, 0.1694], ["S", "2i", 0.4812, 0.2732, 0.0032]], "relaxed_in": "r²SCAN+rVV10", "starting_structure": "a measured one from the Crystallography Open Database"}, "values": {"electron_mass_mₑ": 13, "electron_masses_by_direction_mₑ": {"at 19° from b": 6.8, "at 11° from [10−1]": 13, "at 17° from [1−11]": "over 50"}, "electron_density_of_states_mass_mₑ": 10, "effective_density_of_conduction_states_at_300_K_per_cm3": 8.5e+20, "conduction_bottom_at": "Γ", "distance_to_the_next_conduction_band_eV": 0.0, "hole_mass_mₑ": 23, "hole_masses_by_direction_mₑ": {"at 22° from [01−1]": 14, "at 21° from [1−1−1]": 26, "at 19° from [110]": "over 50"}, "hole_density_of_states_mass_mₑ": 11, "effective_density_of_valence_states_at_300_K_per_cm3": 9.4e+20, "valence_top_at": "zone-boundary point k = (0, 0, 0.5)", "distance_to_the_next_valence_band_eV": 0.0}, "ground_state": {"method": "r²SCAN+rVV10", "program": "dft", "energy_above_hull_meV_per_atom": 203, "magnetic_order": "none"}, "notes_on_the_results": {"notes": ["Electrons, whose edge lies at Γ: 6.76 mₑ at 19° from b, 12.9 at 11° from [10−1] and 100 at 17° from [1−11], with a harmonic mean of 12.7. Their density-of-states mass, with all bands and valleys, is 10.5 mₑ. At the edge's own wavevector, the next band lies 0.23 eV higher. Among the states within 0.1 eV of the edge, that vertical distance falls to zero.", "Holes, whose edge lies at the zone-boundary point k = (0, 0, 0.5): 13.7 mₑ at 22° from [01−1], 25.5 at 21° from [1−1−1] and 61 at 19° from [110], with a harmonic mean of 23.4. Their density-of-states mass, with all bands and valleys, is 11.2 mₑ. At the edge's own wavevector, the next band lies 0.06 eV lower. Among the states within 0.1 eV of the edge, that vertical distance falls to zero."], "on_the_method": {"known_error": "We have no test on crystals of molecules or on bands as narrow as its electrons' and holes', whose masses depend strongly on the functional, and whose real carriers often hop as small polarons."}}, "run_times": {"this_property": ["r²SCAN+rVV10 single point with band energies, 6 runs (76 atoms, 18 k-points): from 6 s (bands at 1 k-point) to 2.0 min (bands at 320 k-points) on 16 vCPUs, summing to 8.0 min.", "BoltzTraP2, band interpolation and Boltzmann transport (76 atoms, 8 bands, 547 irreducible k-points): 4 s on 4 vCPUs (Intel Xeon).", "Together these used 2.1 vCPU-hours."]}}